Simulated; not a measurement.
{"formula": "Bi2CuSbO6", "space_group": "P2_1/c", "property": "refractive index and optical absorption", "method": {"name": "r²SCAN with spin–orbit coupling, by independent particles, with the shift that would give HSE06's gap without the coupling, and without excitons, local fields or phonons", "program": "dft", "known_error": "In our tests it missed 15 measured gaps of compounds of Tl, Pb or Bi by 0.4 eV on average, mostly too low, and eight refractive indices were 4% too high."}, "notes": ["Each transition is smeared by 0.1 eV, which limits how well an onset is placed.", "The remaining notes are on the crystal's structure and ground state.", "r²SCAN binds monovalent Cu in oxides too weakly against divalent Cu and the metal, by about 0.1 eV for each Cu atom in our test against measurement. So it makes Cu₂O unstable against CuO and Cu, though the real one is stable.", "r²SCAN puts Cu's and Ag's filled d levels too high, so such a compound's gap is typically 0.8 to 1.5 eV too narrow, and can close.", "With spin–orbit coupling a gap in r²SCAN is usually too narrow, so it needn't be nearer the real one than the gap without."], "values": {"refractive_index_at_long_wavelengths": 2.41, "electronic_permittivity": 5.8, "refractive_index_at_589_nm": 2.58, "refractive_index_at_589_nm_by_polarisation": {"along b": 2.51, "at 47° from c": 2.53, "at 11° from a": 2.7}, "birefringence_at_long_wavelengths": 0.107, "birefringence_at_589_nm": 0.185, "abbe_number": null, "onset_of_direct_absorption_at_1_per_μm_eV": 2.6, "onset_above_band_gap_eV": 0.1, "onset_of_direct_absorption_at_10_per_μm_eV": 2.92, "direct_absorption_at_589_nm_per_μm": 0, "efficiency_of_an_ideal_solar_cell_0.5_μm_thick_by_direct_absorption_percent": 10.0}, "structure": {"cell": {"a": 5.828, "b": 6.482, "c": 9.003, "beta": 126.53}, "sites": [["Bi", "4e", 0.257, 0.0576, 0.756], ["Cu", "2a", 0, 0, 0], ["Sb", "2d", 0.5, 0, 0.5], ["O", "4e", 0.1549, 0.1194, 0.4582], ["O", "4e", 0.3316, 0.7179, 0.4405], ["O", "4e", 0.362, 0.0478, 0.2347]], "relaxed_in": "r²SCAN", "starting_structure": "a calculated one from the Alexandria database"}, "ground_state": {"method": "r²SCAN", "program": "dft", "energy_above_hull_meV_per_atom": 99, "magnetic_order": "none"}, "notes_on_the_results": {"notes": ["Every transition is moved up by 1.10 eV, which without the coupling would make the least direct gap 2.98 eV, as in HSE06. The coupling narrows r²SCAN's least direct gap by 0.38 eV, to 1.50 eV, which the shift makes 2.60 eV. It narrows r²SCAN's band gap by 0.37 eV, and the same change turns the 2.88 eV in HSE06 into 2.50 eV.", "The polarisations' onsets lie close together: their spread, from where one reaches 1 per μm to where all do, is 0.07 eV.", "Up to 10 eV, the mean ε₂, smoothed by 0.1 eV, has peaks of 3.1 at 3.7 eV and 6.1 at 5.9 eV.", "The mean index rises by 0.2660 from 656 to 486 nm, for an Abbe number of 6.0, which doesn't count, since the crystal absorbs at or near those wavelengths.", "Sunlight (AM1.5G) offers 6.1 mA/cm² above the band gap of 2.50 eV, of which a film 500 nm thick on a mirror, with no reflection at its front, absorbs 5.0 by direct transitions. With only the radiative loss of a perfect absorber with that gap, a film's efficiency would be 10.0%.", "Without the coupling, by the same functional and shift, absorption would reach 1 per μm at 2.98 eV, which is 0.10 eV above its band gap of 2.88 eV; the spread between polarisations would be 0.19 eV; the index at 589 nm would be 2.45; the Abbe number would be 12.9; a film's efficiency would be 4.5%."]}, "run_times": {"this_property": ["r²SCAN single point (20 atoms, 36 k-points): 15 s on 4 vCPUs (AMD EPYC).", "HSE06 single point with band energies (20 atoms, 36 k-points, bands at 9 k-points): 31 s on 16 vCPUs (AMD EPYC).", "r²SCAN+SOC single point with band energies (20 atoms, 36 k-points, with a search for the band edges over many further k-points): 20 s on 16 vCPUs (AMD EPYC).", "r²SCAN+SOC single point with independent-particle optics (20 atoms, 108 k-points, 864-point k-mesh for the optics, 320 bands): 10 min on 16 vCPUs (AMD EPYC).", "r²SCAN single point with independent-particle optics (20 atoms, 108 k-points, 864-point k-mesh for the optics, 160 bands): 45 s on 16 vCPUs (AMD EPYC).", "r²SCAN single point with independent-particle optics (20 atoms, 60 k-points, 160 bands, k·p interpolation between the k-points): 73 s on 4 vCPUs (AMD EPYC).", "Together these used 3.3 vCPU-hours."]}}